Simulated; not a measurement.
{"formula": "Sr3MgZn", "space_group": "Cmcm", "property": "plasma frequency and Fermi velocity", "method": {"name": "r²SCAN", "program": "The DFT code and BoltzTraP2 26.3.1", "known_error": "In our tests on 28 metals, its plasma frequencies missed the measured ones by 13% in the median and were mostly too high, most of all in the magnets Fe and FeSn, at 1.7 and 2.6 times the measured."}, "notes": ["BoltzTraP2 interpolated the bands from 1734 irreducible k-points. The sums over the Fermi surface are at 300 K, without spin–orbit coupling. The plasma frequency is Drude's, unscreened. All electrons are taken to have one mean free path λ, which isn't calculated. Correlations that make electrons heavier are left out."], "structure": {"cell": {"a": 5.765, "b": 22.575, "c": 5.765}, "sites": [["Sr", "4c", 0, 0.0728, 0.25], ["Sr", "4c", 0, 0.2497, 0.25], ["Sr", "4c", 0, 0.4261, 0.25], ["Mg", "4c", 0, 0.8397, 0.25], ["Zn", "4c", 0, 0.6602, 0.25]], "relaxed_in": "r²SCAN", "starting_structure": "a calculated one from the Alexandria database"}, "values": {"plasma_frequency_eV": 3.32, "rms_fermi_velocity_1e5_m_per_s": 4.39, "resistivity_times_mean_free_path_1e-16_ohm_m2": 21.4, "lowest_plasma_frequency_eV": 2.79, "highest_plasma_frequency_eV": 3.58, "resistivity_times_mean_free_path_along_best_axis_1e-16_ohm_m2": 18.7, "resistivity_times_mean_free_path_along_worst_axis_1e-16_ohm_m2": 28.1}, "ground_state": {"method": "r²SCAN", "program": "dft", "energy_above_hull_meV_per_atom": 59, "magnetic_order": "none"}, "notes_on_the_results": {"notes": ["The plasma frequency is 3.58 eV along c, 3.51 along a and 2.79 along b, with a root mean square of 3.32. On their own k-mesh, these sums have 0.82 states per eV and atom at the Fermi level.", "The resistivity times λ is 18.7 × 10⁻¹⁶ Ω m² along c, 19.6 along a and 28.1 along b, with a harmonic mean of 21.4."]}, "run_times": {"this_property": ["r²SCAN single point with band energies, 9 runs (10 atoms, 189 k-points): from 9 s (bands at 112 k-points) to 53 s (bands at 1,734 k-points) on 16 vCPUs (AMD EPYC), summing to 3.4 min.", "BoltzTraP2, band interpolation and Boltzmann transport, 5 runs (10 atoms, 8 bands): from 3 s (50 irreducible k-points) to 21 s (1,734 irreducible k-points) on 4 vCPUs, summing to 35 s.", "Together these used 57 vCPU-minutes."]}}